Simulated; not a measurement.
{"formula": "Li3SbO4", "space_group": "P2/c", "property": "point defect", "of": {"defect": "interstitial Li"}, "method": {"name": "HSE06 supercell at one k-point, with the atoms held where r²SCAN left them after a search in PBEsol, and corrected for its size", "program": "VASP 6.6.1, with our DFT code for the band gap and the permittivities, and pydefect 0.10.1 for the correction"}, "notes": ["Charges from +1 to −1 were calculated, in a supercell of 96 atoms whose images lie 9.9 Å apart. There, at one mean-value k-point, away from Γ, VASP relaxed seven defect structures with PBEsol, and then, with r²SCAN, the best at each charge that the defect held. A relaxation stops, often at its first step in the second functional, once it is predicted to gain under 4 meV more in the first or 8 meV in the second, and that gain is counted. One that runs out of steps may have up to 50 meV left. The size correction (after Kumagai and Oba) uses a static permittivity of 11.6 to 14.1 by axis.", "VASP then ran HSE06 on three of the defect's structures and on the perfect cell, with the atoms held. Those are the states that were stable in r²SCAN or might become so, and the hybrid hasn't tested any other charge. The valence-band top is the perfect cell's highest level, moved by r²SCAN's step from its k-point to the true top, and the gap of 5.1 eV is HSE06's by our DFT code. These values leave out spin–orbit coupling, which hardly changes the ground state's gap.", "Only its likeliest places were calculated, so a lower one may have been missed. Only the nearest neighbours are listed, so longer bonds may be left out.", "The remaining notes are on the crystal's structure and ground state.", "The gap in r²SCAN is typically 20 to 30% too narrow, by our tests."], "caution": "Some of these results are doubtful; see the notes after them.", "structure": {"cell": {"a": 5.113, "b": 6.079, "c": 5.113, "beta": 108.54}, "sites": [["Li", "2e", 0, 0.0709, 0.25], ["Li", "2e", 0, 0.6469, 0.25], ["Li", "2f", 0.5, 0.8891, 0.25], ["Sb", "2f", 0.5, 0.3555, 0.25], ["O", "4g", 0.255, 0.1386, 0.0227], ["O", "4g", 0.2762, 0.3977, 0.5061]], "relaxed_in": "r²SCAN", "starting_structure": "a measured one from the Crystallography Open Database"}, "values": {"host_band_gap_eV": 5.15, "stable_charges": null, "transition_levels": null}, "ground_state": {"method": "r²SCAN", "program": "our DFT code", "energy_above_hull_meV_per_atom": 0, "magnetic_order": "none"}, "notes_on_the_results": {"notes": ["The study in r²SCAN has these doubts. At a charge of 0 the electron is loosely trapped. In our tests such ones came out up to 1.1 eV deeper than in HSE06, so that charge's energy and levels aren't settled. A charge more negative than 0 would be unusual for this defect, and isn't counted. Whether a charge more negative than 0 is stable isn't known, since that turns on an energy that this method can't give. The hybrid ran only on its structures, so a level beside a charge of −1 isn't settled here either.", "As the Fermi level rises through the gap, the defect's charge seems to go from +1 to −1. (+1/−1) isn't settled: at a charge of 0, the study in r²SCAN, with self-interaction taken out, traps its electron, and the hybrid binds it less than that study does, and by under 0.6 eV if at all, on a structure from that study. Whatever that state's energy, the charges +1 and −1 cross 4.72 eV above the valence-band top and 0.43 eV below the conduction-band bottom, so the donor level is at least that deep. The charge of −1 may not be stable at all, since the state at a charge of 0 may lie lower.", "Counting from the valence-band top, the study from r²SCAN's energies, in the same gap, has (+1/0) at 4.32 eV; (0/−1) unsettled at 5.09 eV. That study's energy at a charge of 0 isn't plain r²SCAN's, whose self-interaction tends to spread a carrier. The trapped electron's energy is taken from its orbital, as calculated in the same structure without that carrier. Not all of that study's levels are settled.", "At a charge of +1, it has 4 O at 1.86 to 1.92 Å and 3 Li at 2.14 to 2.25 Å. At a charge of −1, it has 4 O at 1.81 to 1.92 Å and 2 Li at 2.15 to 2.18 Å.", "With self-interaction taken out, the study in r²SCAN traps an electron 0.83 eV from the conduction-band bottom, at a charge of 0. Methods can differ by half an eV or more on such a carrier, even on one structure.", "At a charge of −1 the defect has more electrons than its kind usually holds. The extra electrons may be trapped on the host's atoms beside it, and no run shows whether they would be lower if trapped far away.", "These further numbers aren't settled. A state at a charge of 0 isn't counted, since a carrier is bound less than in r²SCAN with its self-interaction taken out. If it is counted, then by HSE06's own states, at +1, 0 and −1, the metastable (+1/0) lies 0.04 eV below the conduction-band bottom.", "HSE06 often makes so wide a gap too narrow, by a few tenths of an eV or, in the widest, by over 2 eV, so levels may lie further from one edge or both than is given, and one just inside the true gap may be missed."], "on_the_method": {"known_error": "This sort of defect wasn't checked systematically, but donors' levels deeper than 0.1 eV were 0.3 eV from measured ones on average, and anion vacancies' 0.5 eV."}}, "run_times": {"this_property": ["Our DFT code, r²SCAN single point (16 atoms, 60 k-points): 8 s on 4 vCPUs (Intel Xeon 6975P-C).", "Our DFT code, HSE06 single point with band energies (16 atoms, 45 k-points, bands at 2 k-points): 59 s on 16 vCPUs (Intel Xeon).", "Our DFT code, r²SCAN single point with band energies (16 atoms, 126 k-points, bands at 4 k-points): 13 s on 4 vCPUs (Intel Xeon 6975P-C).", "Our DFT code, r²SCAN DFPT Γ-point phonons, permittivity and Born charges with their ground state (16 atoms, 60 k-points, further k-points of its own for the field's response): 26 s on 16 vCPUs (AMD EPYC).", "pydefect, finite-size charge corrections, 14 runs: 2 to 6 s each on 4 vCPUs (AMD EPYC), summing to 45 s.", "Its runs, timed or not, include those on the perfect crystal, and the semilocal search for the defect's structures."]}}